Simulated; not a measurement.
{"film": "amorphous In–Ga–Zn oxide (In:Ga:Zn = 1:4:1)", "defect": "an oxygen vacancy", "series": "Oxygen vacancies in amorphous In–Ga–Zn oxide (In:Ga:Zn = 1:4:1), from site to site", "method": "Plane-wave PAW DFT in our DFT code, at the one k-point (¼, ¼, ¼) and at the film's own fixed lattice. r²SCAN found the structures, with the middle of a smooth cutoff at 330 eV in the searches and then at 540 eV. HSE06, DD-PBE0 and HISS are single points at those structures, at 510 eV. DD-PBE0 has 1/ε∞ = 0.294 of exact exchange, by the film's calculated ε∞, and HISS is a double range-separated hybrid. An even number of electrons was relaxed without spin, and then tested for a lower magnetic state in r²SCAN, but in the hybrids only at saddles with a narrow gap. \"HSE06, relaxed\" is no single point, but has each structure converged again in HSE06. At each charge DFT relaxed starting structures about the site, and for a full shell that stayed there a learned potential proposed more. The lowest form at the site was taken, which needn't be the lowest in the cell. Where hops were searched, it then settled, step by step, into any lower minimum that it reaches with its electrons kept, either over less than 0.2 eV or, if that minimum is no hop away, by a way no higher than its lowest hop. Values are for the settled form unless they say otherwise. A vacancy lies at that O site of the perfect film which is left over when all O are matched to those by the least movement, so it can move while trapped electrons stay on some of the same metals. An ionised one often settles at another site, and its main level then includes that move. Annealing, which wasn't done, would let an ionised one find lower sites and the glass close up further about it, and so raise its levels. A formation energy has the Fermi level at the conduction edge, counts O from ½O₂ and H from ½H₂ at rest, and has Kumagai and Oba's correction for a charge's images. A level (q/q′) is the Fermi level at which those charges tie. Levels are counted from the same method's conduction edge in the perfect cell, with its atoms at rest, so a negative one is in the gap and a positive one in the band. That edge is at Γ, from a 2×2×2 mesh. Electrons that spread over more than a quarter of the atoms are the band's, and give no value. Atoms' shares and charges, lengths and harmonic wavenumbers are r²SCAN's. A free energy adds the ideal gas and three modes for each atom that comes or goes, and no other change in the film's vibrations or edges. To see whether the glass itself had relaxed, each full shell's form was undone, with any missing O put back in the best of up to 25 holes. A form one hop away wasn't, and may include such a gain. It's the end of one of the lowest few hops, and others may end lower. In, Ga and Zn count as bonded to O within 2.65, 2.35 and 2.5 Å, and to H within 2.45, 2.2 and 2.25. A bond to O is broken or made if it passes that by 0.15 Å on both sides. Coordinates are in Å from the O, the vacant site, the H or the middle of two H.", "film's_making": "The film is modelled by 8 cubic, periodic and stoichiometric cells of 174 atoms, with no surface and no hydrogen of their own. A learned potential cooled each from a melt, at 10 K/ps from 1,900 to 700 K, at no pressure. r²SCAN relaxed the cells to zero pressure, though a cube keeps a shear stress of about 1 GPa, and aged them: it put a vacancy (neutral, and +2) or a proton at each O, or a hydride beside each metal atom, relaxed, undid that and relaxed again, and kept any form that was over 0.04 eV lower with no O–O or metal–metal bond. A wider search can still find lower ones. A sputtered or ALD film isn't made so, and its structure may differ.", "known_errors": "At 34 sites r²SCAN's search was repeated with twice the effort and another seed. Of their 60 forms, 49 kept their energy within 0.05 eV. Seven came out lower, by up to 0.4 eV (about 30% of r²SCAN's gap), and four higher, by up to 0.75. Forms in five compositions were relaxed again in cells eight times as large, in r²SCAN at the lower cutoff and with no new search. Some bare vacancies then gave their electrons to the band, and fell by 0.4 to 1.5 eV (30% of r²SCAN's gap or more), so the small cell can hold forms that a film wouldn't. They were all three neutral ones whose filled level lay within 0.3 eV of the conduction edge, three of 13 from there to 0.7, and seven of nine at +1 within 0.6, but none of 13 deeper forms. With electrons kept at the defect, 39 levels moved by 0.05 eV (root mean square; 4% of that gap), and 81 formation energies by 0.06, but 20 others, in which more than five atoms move over 0.5 Å, by 0.18 (15%). At the same structures, 16 r²SCAN levels differed in VASP by 0.04 eV, and 40 formation energies by 0.07 (root mean squares; 3 and 5% of the gap). From each method's conduction edge, 29 levels lay on average 0.57 eV higher in r²SCAN than in the RPA with G₀W₀'s edge, and 0.40 higher in HSE06 (19 and 14% of G₀W₀'s gap). DD-PBE0's and HISS's differed from the RPA's by 2 and 5% of it (root mean squares), though their gaps are 17% wider. Where the ionised vacancy barely stays at its site, how far it settles depends on the search. ", "lab_check": "We found no measured thermodynamic level or formation energy of this defect in an amorphous film, so those and their trends with composition are unchecked. In crystalline ZnO, each method makes the vacancy deep, with no stable +1 charge, as is observed. Its filled level's depth there was 32% (1.0 eV) less than its absorption peak's energy in HSE06, which misses our bar of 0.8 eV, and 9 to 11% less in DD-PBE0 and HISS. With no bar set, 53 neutral vacancies' filled levels in amorphous InGaZnO₄ were compared with the mean optical depths of states in two sorts of transistor, which were put down to vacancies only by comparison with DFT. On average HSE06's were 17 and 31% too shallow, DD-PBE0's 36 and 13% too deep, and HISS's within 15%. HSE06's gap of amorphous InGaZnO₄ is 21% under measured ones, and DD-PBE0's and HISS's are 8 to 9% over.", "cell": {"atoms": "In12 Ga48 Zn12 O102", "side_Å": 12.91, "film's_density_g/cm³": 5.53}, "site": "cell 1, site 78 (InGa2), an O that was chosen at random, apart from its cell's others", "that_O_in_the_perfect_film": {"its_metals_(and_how_many_O_each_has)": "Ga at 1.84 Å (4 O), Ga at 1.85 Å (4 O), In at 2.21 Å (5 O)", "Bader_charge_e": -1.31, "electron's_potential_energy_over_the_mean_at_O_eV": -0.25, "atoms_within_3.5_Å_xyz": "O 0.00 0.00 0.00; Ga 1.39 -1.14 0.41; Ga -0.31 1.72 0.59; In -2.03 -0.73 -0.48; O -2.09 1.50 0.99; O 0.60 -1.98 1.91; O 1.45 -2.25 -1.12; O 0.21 2.89 -0.70; O 2.98 -0.14 0.62; O -2.48 -1.21 1.48; O -1.62 -2.46 -1.49; O 0.05 2.46 2.24; O -2.79 0.79 -1.65; Ga -1.17 -1.85 2.58"}, "cell's_gap_eV": {"r²SCAN": 2.08, "HSE06": 3.2, "DD-PBE0": 4.34, "HISS": 4.18, "HSE06, relaxed": 3.25}, "calculated_static_permittivity_in_the_correction": 11.9, "charges": [{"charge": "+2", "starting_structures": "29, of which 1 went to another place or bonding", "film's_change": {"furthest_move": "In by 1.68 Å", "move_over_0.5_Å": "3 In, 5 O, 3 Ga and 1 Zn", "bonds_broken": "2 In–O, 2 Ga–O and 4 Zn–O", "bonds_made": "4 In–O, 3 Ga–O and 1 Zn–O"}, "atoms_within_3.5_Å_xyz": "Ga 1.96 -1.65 0.55; O 0.47 -2.16 1.56; In -2.49 -0.98 -0.47; O -1.71 1.77 1.21; O 1.53 -2.10 -1.21; O 0.05 2.92 -0.86; Ga -0.28 2.91 0.94; O -2.43 -1.13 1.55; O 3.06 -0.19 0.70; O -2.75 0.74 -1.54; O -1.62 -2.56 -1.39; Ga -1.09 -1.89 2.54; O 2.58 1.26 -1.81; Zn 1.45 -1.04 -2.91; O 1.30 2.65 1.84", "formation_energy_eV": {"r²SCAN": 3.79, "HSE06": 4.19, "DD-PBE0": 5.24, "HISS": 5.36, "HSE06, relaxed": 4.27}, "of_which_the_images'_correction_in_r²SCAN_eV": 0.34, "a_lower_form_one_hop_away": {"hop": "the vacancy moves", "barrier_in_r²SCAN_eV": 0.76, "formation_energy_eV": {"r²SCAN": 3.35, "HSE06": 3.59, "DD-PBE0": 4.6, "HISS": 4.6, "HSE06, relaxed": 3.66}}}, {"charge": "+1", "starting_structures": "9, of which 2 gave electrons to the conduction band", "trapped_electrons": {"of_the_highest_filled_level": "In with 3 O has 41% (and gains 0.53 e)"}, "film's_change": {"furthest_move": "In by 1.59 Å", "move_over_0.5_Å": "2 In, 5 O, 3 Ga and 1 Zn", "bonds_broken": "3 In–O, 1 Ga–O and 4 Zn–O", "bonds_made": "3 In–O, 3 Ga–O and 2 Zn–O"}, "trapped_electrons'_Kohn–Sham_level_eV": {"r²SCAN": -0.75, "HSE06": -1.29, "DD-PBE0": -2.28, "HISS": -1.83, "HSE06, relaxed": -1.37}, "formation_energy_eV": {"r²SCAN": 4.25, "HSE06": 4.52, "DD-PBE0": 5.16, "HISS": 5.53, "HSE06, relaxed": 4.55}, "of_which_the_images'_correction_in_r²SCAN_eV": 0.09}, {"charge": "0", "starting_structures": "28, of which 1 gave electrons to the conduction band", "trapped_electrons": {"of_the_highest_filled_level": "In with 4 O has 20% (and gains 0.65 e), Ga with 3 O has 18% (and gains 0.55 e)", "closest_of_those_metals": "In–Ga at 2.61 Å, against 3.56 in the perfect film"}, "film's_change": {"furthest_move": "In by 1.50 Å", "move_over_0.5_Å": "3 In, 11 O, 4 Ga and 3 Zn", "bonds_broken": "6 In–O, 2 Ga–O and 3 Zn–O", "bonds_made": "6 In–O, 6 Ga–O and 3 Zn–O"}, "atoms_within_3.5_Å_xyz": "In -1.01 0.33 -0.26; Ga 1.20 -0.93 0.31; O 0.08 2.46 -0.77; O -2.20 -0.99 1.26; O 1.47 -2.00 -1.23; O -1.64 1.88 1.24; O 0.69 -1.97 1.85; O 2.90 -0.17 0.66; O -2.63 1.08 -1.35; Ga -0.11 3.03 0.95; Ga -1.13 -1.91 2.41; O -0.23 -0.39 -3.33; O 2.62 0.98 -1.91; Ga 1.77 2.56 -1.38; Zn 1.72 -0.85 -2.87", "trapped_electrons'_Kohn–Sham_level_eV": {"r²SCAN": -1.74, "HSE06": -2.5, "DD-PBE0": -3.55, "HISS": -3.19, "HSE06, relaxed": -2.54}, "formation_energy_eV": {"r²SCAN": 3.4, "HSE06": 3.35, "DD-PBE0": 3.51, "HISS": 4.03, "HSE06, relaxed": 3.35}}], "level_(+2/0)_from_the_conduction_edge_eV": {"r²SCAN": -0.19, "HSE06": -0.42, "DD-PBE0": -0.86, "HISS": -0.66, "HSE06, relaxed": -0.46}, "that_level_with_the_lower_forms_one_hop_away_eV": {"r²SCAN": 0.03, "HSE06": -0.12, "DD-PBE0": -0.55, "HISS": -0.28, "HSE06, relaxed": -0.15}, "stable_charge_at_the_conduction_edge,_before_any_hop": {"r²SCAN": "0", "HSE06": "0", "DD-PBE0": "0", "HISS": "0", "HSE06, relaxed": "0"}, "those_methods_agree_on_it": true, "levels_with_every_charge_at_the_chosen_site_eV": {"(+2/+1)": {"r²SCAN": 0.45, "HSE06": 0.33, "DD-PBE0": -0.07, "HISS": 0.17, "HSE06, relaxed": 0.28}, "(+1/0)": {"r²SCAN": -0.84, "HSE06": -1.16, "DD-PBE0": -1.65, "HISS": -1.5, "HSE06, relaxed": -1.2}}, "correlation_energy_U_there,_the_second_electron's_level_less_the_first's_eV": {"r²SCAN": -1.3, "HSE06": -1.49, "DD-PBE0": -1.58, "HISS": -1.68, "HSE06, relaxed": -1.48}, "repeats": [{"method": "Exact exchange with RPA correlation in our DFT code, on r²SCAN's orbitals, with a screening cutoff of 200 eV and at the same k-point and structures. The program warns of so coarse a mesh, but in one InGaZnO₄ cell a 2×2×2 one moved a level and two barriers by under 0.01 eV (about 1% of a barrier). The gap and the edge are G₀W₀'s, on r²SCAN, with a 2×2×2 mesh and a screening cutoff of 100 eV, and the images' correction is r²SCAN's.", "cell's_gap_eV": 3.79, "level_(+2/0)_from_the_conduction_edge_eV": -0.86}], "notes": ["At charge +2, the film doesn't go back once the defect is undone, but in r²SCAN stays 0.45 eV over where it began.", "At charge 0, the film doesn't go back once the defect is undone, but in r²SCAN stays 0.31 eV over where it began.", "In r²SCAN, the other charge is the stable one after that hop."], "note_on_the_runs": "A run of rough relaxations has up to four, with the time of all and the steps of the longest.", "run_times": ["rough r²SCAN relaxations of a search, in our DFT code, 46 runs (173 to 174 atoms): 122 to 2,150 s each on 4 vCPUs (AMD EPYC, Intel Xeon).", "relaxations with a learned potential, and not DFT, 2 runs (173 atoms): 5 s each on one shared H100.", "r²SCAN relaxation and single point, in our DFT code, 5 runs (173 to 174 atoms): 263 to 459 s each on 8 vCPUs (AMD EPYC, Intel Xeon).", "single points in HSE06, DD-PBE0, HISS, with the search for lower states, in our DFT code, 3 runs (173 atoms): 41 to 74 s each on one H100.", "HSE06 relaxation and single point, in our DFT code, 3 runs (173 atoms): 23 to 51 s each on one H100.", "the molecule O₂ in each method, in our DFT code (2 atoms): 68 s on one H200.", "r²SCAN force constants by finite differences, in our DFT code (174 atoms): 288 s on 8 vCPUs (Intel Xeon).", "single point with r²SCAN, then GW, in our DFT code (174 atoms): 41 s on one H100.", "single point with r²SCAN, then the RPA, in our DFT code, 2 runs (173 atoms): 96 to 100 s each on one H100.", "rough r²SCAN relaxations of a search, in our DFT code (174 atoms): 8 s on one H200.", "r²SCAN relaxation and single point, in our DFT code (174 atoms): 13 s on one H100.", "single points in HSE06, DD-PBE0, HISS, with the search for lower states, in our DFT code (174 atoms): 50 s on one H200.", "HSE06 relaxation and single point, in our DFT code (174 atoms): 20 s on one H200.", "single points in r²SCAN, HSE06, DD-PBE0, HISS, with the search for lower states, in our DFT code (174 atoms): 117 s on one H200.", "single points in HSE06, with the search for lower states, in our DFT code (174 atoms): 35 s on one H200."]}